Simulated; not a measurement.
{"formula": "GaTiV2O6", "space_group": "R3", "property": "magnetic ordering temperature, exchange couplings and magnons", "method": {"name": "r²SCAN+U (U = 1.4 eV on Ti and 1 eV on V) fit to collinear orders' energies, with a classical Monte Carlo", "program": "The DFT code and UppASD 6.0.2", "known_error": "On oxides and fluorides with a U it was mostly too low, and came within a quarter of the measured ordering temperature for 7 of 9 in our first test but only 1 of 11 in a second, where it gave 0.1 to 2 times the measured one, and it was far too high for a ferromagnetic iodide."}, "notes": ["The couplings are from the energies of collinear orders, with the relaxed crystal held. 17 runs were made, in cells of up to 20 atoms. The k-meshes have 90 to 216 points.", "The magnons are from linear spin-wave theory without anisotropy.", "The Curie–Weiss temperature is much rougher than an ordering temperature, and can have the wrong sign where couplings compete.", "A coupling's neighbours are the number of such pairs that an atom of its first site has, on average.", "With a U the couplings and magnons may still be too strong. Classical spins order too low, which can hide that in the temperature.", "An element's sites are numbered as they come in the structure.", "The remaining notes are on the crystal's structure and ground state.", "In our tests on oxides, the gap in r²SCAN with a U missed measured ones by 0.5 eV on average, and was about as often too wide as too narrow.", "r²SCAN+U can choose the wrong magnetic order, or give one to a crystal that really has none."], "caution": "Some of these results are doubtful; see the notes after them.", "values": {"neel_temperature_K": 61, "mean_field_temperature_K": 124, "curie_weiss_temperature_K": 98, "model_keeps_the_order": true, "magnon_bandwidth_meV": 59, "fastest_magnon_speed_km_per_s": 1.5, "slowest_magnon_speed_km_per_s": 1.0, "mean_spins_with_what_they_induce_μB": {"V1": 2.0, "V2": 3.0}, "chief_couplings": [{"pair": "V1–V2", "distance_Å": 3.72, "neighbours": 3, "spins": "parallel", "J_meV": 11.4}, {"pair": "V1–V2", "distance_Å": 3.72, "neighbours": 3, "spins": "opposed", "J_meV": -1.1}, {"pair": "V1–V2", "distance_Å": 6.28, "neighbours": 3, "spins": "opposed", "J_meV": 0.5}, {"pair": "V1–V1", "distance_Å": 5.06, "neighbours": 6, "spins": "parallel", "J_meV": -0.46}, {"pair": "V2–V2", "distance_Å": 5.06, "neighbours": 6, "spins": "parallel", "J_meV": -0.9}]}, "structure": {"cell": {"a": 5.056, "c": 13.846}, "sites": [["Ga", "3a", 0, 0, 0], ["Ti", "3a", 0, 0, 0.4986], ["V", "3a", 0, 0, 0.2951], ["V", "3a", 0, 0, 0.7943], ["O", "9b", 0.0275, 0.6794, 0.5624], ["O", "9b", 0.0431, 0.3583, 0.0597]], "relaxed_in": "r²SCAN+U (U = 1.4 eV on Ti and 1 eV on V)", "starting_structure": "a calculated one from the Alexandria database"}, "ground_state": {"method": "r²SCAN+U", "program": "dft", "energy_above_hull_meV_per_atom": 62, "magnetic_order": "antiferromagnetic"}, "notes_on_the_results": {"notes": ["They are fitted to E = −Σ J e·e over pairs of unit vectors, so a positive J favours parallel spins. There are 10 couplings, out to 7.4 Å, which take in those of longer bonds. Of the couplings, 5 are too small to tell from none, and taken as none. The fit has no separate term for 2 bonds within that reach, the shortest at 6.91 Å, so their couplings are either missing or taken in by others. The fit misses the energies by 0.32 meV per spin, where those energies span 36 meV per spin. With only 7 of the couplings it misses by 0.78, so the others may be standing in for something else, and the results are rough.", "All of one atom's couplings add up to: V1 +33.4, V2 +30.9 meV. In such a sum each counts as positive where it favours this order. In the model, parallel spins lie 1.9 meV per spin above this order, with the structure held.", "In the model this order is stable against every small turn, so no spiral, canting or other order lies lower.", "With the same couplings, quantum spins that all had one S would have mean-field and Curie–Weiss temperatures (S + 1)/S times as large as these classical ones. But the model's moments differ in size, and if the real spins do too, no such factor holds."]}, "run_times": {"this_property": ["r²SCAN+U single point, 15 runs (20 atoms, spin-polarised): from 10 s to 40 s (both of those: 108 k-points) on 16 vCPUs (AMD EPYC), summing to 6.0 min.", "r²SCAN+U single point, 2 runs (10 atoms, 6×6×6 k-mesh, spin-polarised): 16 to 18 s each on 4 vCPUs (AMD EPYC).", "UppASD, classical Heisenberg Monte Carlo temperature scan with the model's ground state and spin waves (4 spins and 30 couplings per cell, supercells of some thousands of spins): 17 s on 16 vCPUs (AMD EPYC).", "Together these used 1.7 vCPU-hours."]}}